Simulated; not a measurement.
{"formula": "Ni2FeO4", "space_group": "Fd-3m", "property": "surface energy and work function", "of": {"face": "(1 1 1)", "terminations": ["Ni, with Fe at 0.59 Å beneath it as cut", "Fe, with 3 O at 0.63 Å beneath it as cut"]}, "method": {"name": "r²SCAN on a slab", "program": "dft", "known_error": "In our r²SCAN tests on four faces of Fe and Ni, work functions were 0.25 to 1.0 eV too low, and Fe's mean surface energy matched measurement; other magnets' are untested."}, "notes": ["The slab was started in the crystal's magnetic order, and no other was tried at the face.", "The surface stress is rough: in our test on one face of a metal, it went from 0.8 to 1.9 N/m with the mesh and the thickness.", "The moments are sizes, for each element's outermost atoms, however deep those lie. Each is within a sphere whose radius is about 0.4 of its atom's shortest bond, so a change in that bond at the face changes the value by that alone.", "The cut breaks 10.3 Ni–O (1.98 Å) and 6.9 Fe–O (1.90 Å) bonds per nm², for the two new faces together.", "The slab's two sides differ, so its energy and stress are their means, and any pair of numbers is in the order of the terminations.", "In r²SCAN+U (U = 2.4 eV on Ni and 2.5 eV on Fe) the crystal is a metal. Here it's relaxed and cut without the U, which our slabs keep only for closed shells, or for magnets with a clear gap. The slab's d or f electrons may still have settled in other orbitals than the crystal's, which isn't checked directly.", "The slab's atoms weren't shaken in DFT, so any distortion that orders the orbitals at the face may have been missed. In our tests with a U on six faces whose ions have a choice of orbitals, shaking lowered two surface energies, by 12 and 23%.", "The slab is bare and stoichiometric. A learned potential (PET-OMat) chose its cut and starting positions, from which r²SCAN relaxed it, with its middle held. A reconstruction may have been missed, and no other thickness was tried.", "The remaining notes are on the crystal's structure and ground state.", "Without a U, r²SCAN can turn an insulating oxide or halide with moments into a metal.", "r²SCAN can give a metal moments that are too large, or that the real one lacks, and can choose the wrong order."], "structure": {"origin_choice": 2, "cell": {"a": 8.192}, "sites": [["Ni", "16c", 0, 0, 0], ["Fe", "8b", 0.375, 0.375, 0.375], ["O", "32e", 0.2414, 0.2414, 0.2414]], "relaxed_in": "r²SCAN", "starting_structure": "a calculated one from the Materials Project", "slab": {"atoms": 42, "thickness_A": 14.2, "surface_cell": {"a": 5.79, "b": 5.79, "gamma": 120.0}}}, "values": {"mean_surface_energy_J_per_m2": 1.84, "work_function_eV": [3.48, 5.23], "mean_tensile_surface_stress_averaged_over_directions_N_per_m": -0.7, "outer_atoms_move_out_from_slab_middle_A": [{"Ni": -0.09}, {"Fe": -0.34}], "moment_within_spheres_of_topmost_atoms_μB": [{"Ni": 1.35, "Fe": 3.41}, {"Ni": 0.8, "Fe": 3.34}], "their_moment_within_spheres_in_the_crystal_μB": [{"Ni": 1.17, "Fe": 3.55}, {"Ni": 1.17, "Fe": 3.55}]}, "ground_state": {"method": "r²SCAN", "program": "dft", "energy_above_hull_meV_per_atom": 0, "magnetic_order": "ferrimagnetic"}, "notes_on_the_results": {"notes": ["Another cut of this face gives 1.94 J/m², as the mean of its two sides.", "Another cut of this face gives 1.76 J/m²."]}, "run_times": {"this_property": ["The learned potential PET-OMat, first guess at the structure, which DFT may not use (14 atoms): 8 s on 4 vCPUs (AMD EPYC).", "The learned potential PET-OMat, screening and relaxations of candidate slabs, 4 runs: from 88 s (at most 96 atoms, 1 face) to 3.6 min (at most 128 atoms, 2 faces) on 16 vCPUs, summing to 10 min.", "r²SCAN relaxation in a fixed cell, 6 runs (spin-polarised, cell with vacuum): from 68 s (42 atoms, 49 k-points, 7 steps) to 6.0 min (84 atoms, 28 k-points, 7 steps) on 16 vCPUs, summing to 23 min.", "r²SCAN single point, 11 runs (spin-polarised): from 48 s (14 atoms, 1,400 k-points) to 5.5 min (84 atoms, 60 k-points, cell with vacuum) on 16 vCPUs (AMD EPYC), summing to 31 min.", "Together these used 17 vCPU-hours.", "These runs were for 6 cuts of its faces together."]}}